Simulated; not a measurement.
{"formula": "KNbO3", "space_group": "R3m", "property": "piezoelectric response", "method": {"name": "r²SCAN, from the Berry phases and stresses of strained cells, the Born charges and the vibrations at Γ, at 0 K", "program": "dft", "known_error": "In our tests of r²SCAN on three crystals like wurtzite, d₃₃ was 2 to 20% from the measured one, and a soft crystal's coefficients, or those whose electrons' and atoms' parts largely cancel, can be much further off."}, "notes": ["The coefficients are the independent ones of one domain, in Voigt's notation, with x along a and y in the plane of a and b. e is for a held strain, and d for a free crystal. Both change sign in the inverted crystal.", "The remaining notes are on the crystal's structure and ground state.", "The gap in r²SCAN is typically 20 to 30% too narrow, by our tests."], "caution": "Some of these results are doubtful; see the notes after them.", "structure": {"cell": {"a": 5.68, "c": 6.985}, "sites": [["K", "3a", 0, 0, 0], ["Nb", "3a", 0, 0, 0.4877], ["O", "9b", 0.1656, 0.8344, 0.3499]], "relaxed_in": "r²SCAN", "starting_structure": "a calculated one from the Materials Project"}, "values": {"largest_longitudinal_e_C_per_m2": 7.37, "largest_longitudinal_d_pC_per_N": null, "largest_shear_d_pC_per_N": null, "size_of_hydrostatic_d_pC_per_N": 21.5, "largest_longitudinal_g_mV_m_per_N": 114, "largest_thickness_coupling_k2_percent": 56.2, "largest_shear_thickness_coupling_k2_percent": 89.8, "largest_clamped_film_e31f_C_per_m2": 14.8, "largest_harvesting_figure_GPa": 136, "e_C_per_m2": {"e15": -5.29, "e22": 3.2, "e31": -2.39, "e33": -3.17}, "d_pC_per_N": null, "elastic_constants_GPa": {"C11": 235, "C12": 88.7, "C13": 62.3, "C33": 232, "C44": 32.1, "C14": -35.2}}, "measured": ["The measured piezoelectric coefficient d₃₃ is 29.3 pC/N, along c, for the crystal whose published structure has space group Amm2 (quoted by Bichurin et al., Materials, 2011). In this crystal's measurements, a, b and c should be those of about 3.97, 5.70 and 5.72 Å. They haven't been renamed to suit the calculated cell, which may name its axes otherwise, as may the papers."], "ground_state": {"method": "r²SCAN", "program": "dft", "energy_above_hull_meV_per_atom": 0, "magnetic_order": "none"}, "notes_on_the_results": {"notes": ["Strain coefficients, for a free crystal, as calculated but too unsure to count: d₁₅ = −450, d₂₂ = 130, d₃₁ = −5.3 and d₃₃ = −10.8 pC/N.", "The longitudinal e is largest in size along (x, y, z) = (0.00, −0.84, 0.54), at −7.37 C/m². Of that, +0.17 comes from the electrons with the atoms held, and −7.54 from the atoms' shifts, to which the vibration at 230 cm⁻¹ (70% O and 30% Nb, by kinetic energy) gives −5.28.", "A plate's most nearly longitudinal thickness vibration has a coupling k² of up to 56.2%, with the plate's normal along (x, y, z) = (0.00, −0.79, 0.61). Along it, the static permittivity with the cell held is 33.0, and the stiffness against stretching is 141 GPa. A shear thickness vibration's k² is up to 89.8%, with the normal along a. Its motion is along (x, y, z) = (0.00, 0.57, 0.82), with an e of 6.17 C/m² in size and a stiffness at zero field of 12.4 GPa. The static permittivity along that normal is 39.3.", "In a film that its substrate holds in the plane, the transverse coefficient e₃₁,f, which is the charge on its faces for a stretch in the plane, is up to 14.82 C/m² in size, with the film's normal along (x, y, z) = (0.00, 1.00, 0.01). With that normal, e₃₁,f is −14.82 C/m² for a stretch along (x, y, z) = (1.00, 0.00, 0.00), against −2.48 for one across that. Of the −14.82, +0.55 comes from the electrons with the atoms held, and −15.37 from the atoms' shifts, to which the vibration at 230 cm⁻¹ (70% O and 30% Nb, by kinetic energy) gives −13.14. The harvesting figure e₃₁,f²/ε is up to 136 GPa, with the normal along (x, y, z) = (0.00, −1.00, 0.04), where e₃₁,f is 14.64 C/m² in size and the film's relative permittivity is 178.", "The strain coefficients d are too unsure to count one by one, since together they would change by more than a quarter with C₁₁, C₂₂, … C₆₆ each 1 GPa stiffer and the vibrations stiffer by their likely error. Most of that change comes from the vibrations, the lowest of which is at 185 cm⁻¹. So stiffened, the largest longitudinal d would be 173 pC/N and the largest shear coefficient would be 347 pC/N. A plate's largest voltage coefficient g is less sensitive, and is 114 mV m/N in size, with the field along (x, y, z) = (0.00, −0.58, 0.81). The hydrostatic coefficient, which is the polarisation that an equal pressure on all sides gives, is less sensitive, and is 21.5 pC/N in size. For a field along the polar axis, in whichever sense gives the larger result, the least of the three principal strain coefficients is 5.3 pC/N, so the crystal swells in every direction.", "Those oversensitive figures came out as follows: the largest longitudinal d 257.5 pC/N and the largest shear coefficient 520.2 pC/N."]}, "run_times": {"this_property": ["r²SCAN DFPT Γ-point phonons, permittivity and Born charges with their ground state (5 atoms, 128 k-points, further k-points of its own for the field's response): 18 s on 4 vCPUs (Intel Xeon).", "r²SCAN single point with Berry-phase polarisation, 5 runs (5 atoms, 6×6×6 k-mesh): 4 to 26 s each on 4 vCPUs, summing to 60 s.", "Together these used 5.2 vCPU-minutes."]}}